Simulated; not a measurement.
{"subject": "A step of wet etching: the Si–Si bond of SiH₃–SiH₃, attacked in water by H₂O₂ with F⁻, as an oxidant, with 3 further water molecules", "context": "The cluster is a free molecule that stands for one site of silicon, with no lattice to hold it. The etchant is met in buffered HF with H₂O₂. Clusters and etchants are crossed systematically, so this needn't be a workable etch, and one step's rate isn't a film's etch rate.", "cluster_smiles": "[SiH3:1][SiH3:2]", "etchant_smiles": "[OH:3][OH:4].[F-]", "numbered_atoms": "1 is the centre, 2 leaves it, and 3 or an atom like it attacks, and parts from 4. Protons on N, O, S and halogens are free to move, so the names are of the starting forms.", "total_charge": -1, "method": {"search": "A learned potential (OrbMol-v2), with a correction for the solvent that we fitted to DFT, searched at random for the complexes, intermediates and saddles, with protons passing directly or by way of the other molecules. It kept only paths on which the named etchant breaks the named bond, though a water may bind the centre too, and which leave the cluster's other bonds whole. So an attack by another of the molecules, on another bond or on a capping group may be faster. Most of that search ran on a quicker network that we taught to copy the potential, which then refined the lowest. All structures are closed shells, so no path by way of radicals, or of the solid's own electrons and holes, was searched.", "structures_and_vibrations": "B3LYP-D4 in PySCF, in a C-PCM continuum of water with SMD's radii (but at least 2 Å for metals), then converged the lowest candidates, followed each saddle downhill to both its ends by relaxations in short steps, and gave the vibrations, by differences of its forces. Its basis is def2-SVP on H to F, and def2-TZVP on heavier atoms without the main groups' f functions, with diffuse functions on N, chalcogens and halogens. Every structure, vibration and energy here is from DFT or beyond. ", "energies": "Final energies are single points by PySCF, in the def2-TZVPD basis with density fitting, in SMD's continuum of water at 25 °C, with SMD18's radii for Br and I and at least 2 Å for each metal. Elements past Kr have def2's scalar-relativistic core potentials, and there is no other relativity, no spin–orbit coupling and no counterpoise correction. The second continuum is C-PCM, with 1.2 times the van der Waals radii (1.32 Å for H, and at least 2.4 Å for metals) and no surface tensions. The values in a vacuum are on the same structures. There most ions with two or more negative charges don't bind their last electrons, which only the basis holds in. CCSD(T) is a composite estimate of its basis limit in a vacuum, with ωB97M-V's solvation energy added: Hartree–Fock in quadruple zeta, MP2's correlation extrapolated from triple and quadruple zeta (both by PySCF), and Psi4's DLPNO-CCSD(T) less its local MP2 in triple zeta, with its normal cut-offs, but for a tight one on pairs and looser ones on triples. The bases are jun-cc-pV(n+d)Z for H, B to F and Al to Cl, cc-pwCVnZ for the d block, and aug-cc-pwCVnZ less its highest diffuse shell for the heavier p block, with core potentials from Cu on. The d block's outer cores and the heavier p block's d shells are correlated, and other cores are frozen. On 14 small reactions of ours, the local approximation was 0.014 eV (0.6% of their mean size) from canonical CCSD(T) on average, and at most 0.04 eV (3%), and bound every complex a little too weakly.", "charges_and_bond_orders": "Charges, Wiberg's bond orders (both in intrinsic atomic orbitals) and frontier levels are ωB97M-V's in SMD. Atoms are numbered by their lines in that point's own structure, and angles are in degrees.", "free_energies": "A free energy adds to each method's energy the zero-point and thermal terms of a rigid rotor and harmonic oscillator, with Grimme's free-rotor entropy for soft modes, at 1 mol/L. Each state is the lowest arrangement that was found for it, with no symmetry number or entropy of conformers, so values are for one bond. Changes of conformer and of hydrogen bonds, the moves of protons away from an intermediate's centre or within the reactants' and products' complexes, and a metal's uptake of water are all taken to be fast.", "barriers_and_rates": "The barrier is the largest rise in free energy along the path, from the separate reactants, their complex, or any intermediate that is reached before that rise's top. B3LYP-D4, with estimated thermal terms, judges which minima off the path are so reached. But where such a minimum seemed deep enough to raise the barrier, and its way in lay within about 30 kJ/mol of that top, ωB97M-V at 25 °C settles it for all methods. Every method's barrier is along the path that is lowest by ωB97M-V, which needn't be its own lowest. Rates are Eyring's, with no tunnelling or recrossing. The continuum is that of pure water at 25 °C at every temperature, which is a rough stand-in for a hot or concentrated bath, and its own entropy is counted in the energy. Bringing molecules together costs a gas's entropy here, so a barrier from the separate reactants probably grows too fast with temperature, by roughly 15 kJ/mol in 100 K, and these rates give no reliable activation energy."}, "known_errors": "These calculations missed their check against measurements, in every method. On 31 measured rates of molecules in water, ωB97M-V's barriers are 13 kJ/mol (17%) off on average, which is over a hundredfold in rate. It orders 49 of 53 clearly different pairs of molecules' rates rightly, but its differences are about as far off as the measured ones are large. Against 19 etch rates of Si, Ge and their compounds, each taken as one site's barrier, it's 27 kJ/mol (30%) off, and orders only 16 of 21 clear pairs rightly, so it doesn't predict selectivities. Its 22 activation energies are 30 kJ/mol (51%) too low on average. No molecule tested an oxidation, fluoride's attack on Si, or any bond of Si or Ge but Si–O, and nothing tested HfO₂, ZrO₂, a low-k film or any III–V compound but AlN. For Si–Si and Si–H bonds, ωB97M-V's barriers are 4 kJ/mol (5%) off on average against five etch rates of silicon, in baths with no oxidant. In our oxidations by peroxides, ωB97M-V is on average 14 kJ/mol (about 12% of the barrier) above CCSD(T) at 100 highest saddles whose O–O is over 1.7 Å, by up to 49, but on average level with it at 292 shorter ones. So a barrier with a long O–O is probably too high, and its choice between two mechanisms with unlike O–O lengths is unreliable. The products' complex is the lowest oxidised form that was found, which may lie further steps beyond the last saddle. In our own tests, three new searches in place of the one, with an earlier and less thorough way of following them up, moved 102 barriers by 4 kJ/mol (6%) on average, 13 of them by over 10, and by at most 26. Converging and vibrating the structures again in a triple-zeta basis on every atom moved 21 smaller cases' barriers by 1.2 kJ/mol (1.4%) on average, and by at most 4. The forces leave out the grid's response. Adding it, on a finer grid, moved 34 structures' free energies by 0.3 kJ/mol on average (0.4% of a typical barrier), and by at most 3.", "separate_reactants": {"about": "The zero of every level is the cluster alone at 1 mol/L, and the etchant together with its waters at 1 mol/L, each in the continuum. That leaves out the coming together of F⁻ and H₂O₂ from a dilute bath, whose free energy is −6 kJ/mol by ωB97M-V at 1 mol/L, from three waters round each. The etchant's waters are arranged as in a further search, for forms with fewer hydrogen bonds, whose softer vibrations lower the free energy. ", "cluster": {"centre": "Si1", "centre's_charge": 0.39, "centre's_neighbours": [{"atoms": "Si1–Si2", "group": "SiH₃, which leaves", "length_ang": 2.348, "bond_order": 1.01, "charge": 0.39}, {"atoms": "Si1–H3", "group": "H", "length_ang": 1.487, "bond_order": 0.96, "charge": -0.13, "angle_from_the_leaving_atom": 110}, {"atoms": "Si1–H4", "group": "H", "length_ang": 1.487, "bond_order": 0.96, "charge": -0.13, "angle_from_the_leaving_atom": 110}, {"atoms": "Si1–H5", "group": "H", "length_ang": 1.487, "bond_order": 0.96, "charge": -0.13, "angle_from_the_leaving_atom": 110}], "highest_filled_eV": -10.248, "lowest_empty_eV": 1.155}, "etchant_with_its_waters": {"molecules": "H₂O₂ + F⁻ + 3 H₂O", "highest_filled_eV": -10.671, "imaginary_modes_counted_as_real_per_cm": ["10i"]}}, "mechanism": "oxidation in several steps", "lowest_path_found": [{"point": "the reactants' complex", "molecules": "Si₂H₆ + H₂O₂ + F⁻ + 3 H₂O", "free_energy_at_25_C_kJ_per_mol": {"ωB97M-V": 40.0, "PBE0-D3(BJ)": 38.9, "r²SCAN-D4": 36.4, "LC-ωPBE-D3(BJ)": 42.7, "CCSD(T)": 44.6, "ωB97M-V in C-PCM": 38.4}, "energy_without_thermal_terms_by_ωB97M-V_kJ_per_mol": -26.3, "centre": "Si1", "centre's_charge": 0.39, "centre's_neighbours": [{"atoms": "Si1–Si2", "group": "SiH₃, which leaves", "length_ang": 2.35, "bond_order": 1.01, "charge": 0.39}, {"atoms": "Si1–H9", "group": "H", "length_ang": 1.484, "bond_order": 0.96, "charge": -0.13, "angle_from_the_leaving_atom": 111}, {"atoms": "Si1–H10", "group": "H", "length_ang": 1.49, "bond_order": 0.95, "charge": -0.14, "angle_from_the_leaving_atom": 110}, {"atoms": "Si1–H11", "group": "H", "length_ang": 1.485, "bond_order": 0.96, "charge": -0.13, "angle_from_the_leaving_atom": 111}]}, {"point": "saddle 1", "what": "Between the two ends of its descents, Si1–O4 forms, H16 moves from O4 to O8 and H21 moves from O8 to F5.", "unstable_mode_per_cm": "173i", "that_mode_mostly_changes": ["O8–H21", "O4–H16", "F5–H21", "Si1–O4"], "free_energy_at_25_C_kJ_per_mol": {"ωB97M-V": 88.5, "PBE0-D3(BJ)": 81.6, "r²SCAN-D4": 73.4, "LC-ωPBE-D3(BJ)": 91.7, "CCSD(T)": 98.6, "ωB97M-V in C-PCM": 81.5}, "energy_without_thermal_terms_by_ωB97M-V_kJ_per_mol": 31.5, "centre": "Si1", "centre's_charge": 0.46, "centre's_neighbours": [{"atoms": "Si1–Si2", "group": "SiH₃, which leaves", "length_ang": 2.344, "bond_order": 0.99, "charge": 0.36}, {"atoms": "Si1–O4", "group": "O(O)", "length_ang": 2.204, "bond_order": 0.2, "charge": -0.5, "hydrogen_bonds_accepted": 2, "angle_from_the_leaving_atom": 88}, {"atoms": "Si1–H9", "group": "H", "length_ang": 1.535, "bond_order": 0.84, "charge": -0.24, "angle_from_the_leaving_atom": 96}, {"atoms": "Si1–H10", "group": "H", "length_ang": 1.487, "bond_order": 0.93, "charge": -0.16, "angle_from_the_leaving_atom": 118}, {"atoms": "Si1–H11", "group": "H", "length_ang": 1.49, "bond_order": 0.92, "charge": -0.16, "angle_from_the_leaving_atom": 119}], "other_changing_bonds": [{"atoms": "O4–H16", "length_ang": 1.411, "bond_order": 0.27}, {"atoms": "F5–H21", "length_ang": 1.118, "bond_order": 0.43}, {"atoms": "O8–H16", "length_ang": 1.072, "bond_order": 0.58}, {"atoms": "O8–H21", "length_ang": 1.235, "bond_order": 0.4}]}, {"point": "intermediate 1", "what": "an adduct", "molecules": "Si₂H₇O₂⁻ + HF + 3 H₂O", "free_energy_at_25_C_kJ_per_mol": {"ωB97M-V": 85.8, "PBE0-D3(BJ)": 81.1, "r²SCAN-D4": 73.3, "LC-ωPBE-D3(BJ)": 92.6, "CCSD(T)": 93.4, "ωB97M-V in C-PCM": 79.0}, "energy_without_thermal_terms_by_ωB97M-V_kJ_per_mol": 22.8, "centre": "Si1", "centre's_charge": 0.51, "centre's_neighbours": [{"atoms": "Si1–Si2", "group": "SiH₃, which leaves", "length_ang": 2.359, "bond_order": 0.95, "charge": 0.32}, {"atoms": "Si1–O3", "group": "O(O)", "length_ang": 2.009, "bond_order": 0.29, "charge": -0.52, "hydrogen_bonds_accepted": 2, "angle_from_the_leaving_atom": 86}, {"atoms": "Si1–H9", "group": "H", "length_ang": 1.493, "bond_order": 0.92, "charge": -0.18, "angle_from_the_leaving_atom": 121}, {"atoms": "Si1–H10", "group": "H", "length_ang": 1.493, "bond_order": 0.92, "charge": -0.18, "angle_from_the_leaving_atom": 121}, {"atoms": "Si1–H11", "group": "H", "length_ang": 1.558, "bond_order": 0.79, "charge": -0.27, "angle_from_the_leaving_atom": 90}]}, {"point": "saddle 2", "what": "Between the two ends of its descents, Si2–O4 forms, Si1–Si2 breaks, O3–O4 breaks and H15 moves from F5 to O3.", "unstable_mode_per_cm": "571i", "that_mode_mostly_changes": ["O3–O4", "O3–H15", "F5–H15", "Si2–O4"], "free_energy_at_25_C_kJ_per_mol": {"ωB97M-V": 118.3, "PBE0-D3(BJ)": 104.9, "r²SCAN-D4": 73.1, "LC-ωPBE-D3(BJ)": 144.7, "CCSD(T)": 117.4, "ωB97M-V in C-PCM": 107.2}, "energy_without_thermal_terms_by_ωB97M-V_kJ_per_mol": 52.5, "centre": "Si1", "centre's_charge": 0.65, "centre's_neighbours": [{"atoms": "Si1–Si2", "group": "SiH₃, which leaves", "length_ang": 2.441, "bond_order": 0.74, "charge": 0.32}, {"atoms": "Si1–O4", "group": "O(O)", "length_ang": 1.806, "bond_order": 0.46, "charge": -0.58, "hydrogen_bonds_accepted": 1, "angle_from_the_leaving_atom": 73}, {"atoms": "Si1–H9", "group": "H", "length_ang": 1.497, "bond_order": 0.91, "charge": -0.19, "angle_from_the_leaving_atom": 124}, {"atoms": "Si1–H10", "group": "H", "length_ang": 1.549, "bond_order": 0.77, "charge": -0.26, "angle_from_the_leaving_atom": 84}, {"atoms": "Si1–H11", "group": "H", "length_ang": 1.496, "bond_order": 0.91, "charge": -0.19, "angle_from_the_leaving_atom": 123}], "other_changing_bonds": [{"atoms": "Si2–O4", "length_ang": 2.582, "bond_order": 0.17}, {"atoms": "O3–O4", "length_ang": 1.63, "bond_order": 0.78}, {"atoms": "O3–H15", "length_ang": 1.274, "bond_order": 0.36}, {"atoms": "F5–H15", "length_ang": 1.088, "bond_order": 0.47}]}, {"point": "the products' complex", "molecules": "Si₂H₆OF⁻ + 4 H₂O", "free_energy_at_25_C_kJ_per_mol": {"ωB97M-V": -472.3, "PBE0-D3(BJ)": -446.1, "r²SCAN-D4": -459.6, "LC-ωPBE-D3(BJ)": -455.6, "CCSD(T)": -476.3, "ωB97M-V in C-PCM": -481.0}, "energy_without_thermal_terms_by_ωB97M-V_kJ_per_mol": -545.9, "centre": "Si1", "centre's_charge": 1.01, "centre's_neighbours": [{"atoms": "Si1–Si2", "group": "SiH₃(F)(O), which leaves", "length_ang": 3.13, "bond_order": 0, "charge": 1.05}, {"atoms": "Si1–O4", "group": "O(Si)", "length_ang": 1.632, "bond_order": 0.79, "charge": -1.03, "hydrogen_bonds_accepted": 1}, {"atoms": "Si1–H9", "group": "H", "length_ang": 1.491, "bond_order": 0.89, "charge": -0.2}, {"atoms": "Si1–H10", "group": "H", "length_ang": 1.489, "bond_order": 0.9, "charge": -0.2}, {"atoms": "Si1–H11", "group": "H", "length_ang": 1.486, "bond_order": 0.92, "charge": -0.18}], "imaginary_modes_counted_as_real_per_cm": ["22i"]}], "barrier": {"at_25_C_kJ_per_mol": {"ωB97M-V": 118.3, "PBE0-D3(BJ)": 104.9, "r²SCAN-D4": 73.4, "LC-ωPBE-D3(BJ)": 144.7, "CCSD(T)": 117.4, "ωB97M-V in C-PCM": 107.2}, "range_over_the_methods_kJ_per_mol": 71.3, "that_range_as_percent_of_ωB97M-V's_barrier": 60, "by_ωB97M-V_it_runs": "from the separate reactants to saddle 2", "its_parts_by_ωB97M-V_kJ_per_mol": {"energy_in_a_vacuum": -5.9, "the_continuum": 58.4, "zero_point_energy": 4.0, "thermal_enthalpy": -7.2, "minus_T_times_entropy": 69.2}, "the_same_rise_by_the_structures'_B3LYP-D4_kJ_per_mol": 112.8}, "rates": [{"celsius": 25, "barrier_by_ωB97M-V_kJ_per_mol": 118.3, "log10_of_the_rate_per_second_with_1_mol_per_L_of_etchant_with_its_parts_together": {"ωB97M-V": -7.9, "PBE0-D3(BJ)": -5.6, "r²SCAN-D4": -0.1, "LC-ωPBE-D3(BJ)": -12.5, "CCSD(T)": -7.8, "ωB97M-V in C-PCM": -6.0}}, {"celsius": 80, "barrier_by_ωB97M-V_kJ_per_mol": 130.5, "log10_of_the_rate_per_second_with_1_mol_per_L_of_etchant_with_its_parts_together": {"ωB97M-V": -6.4, "PBE0-D3(BJ)": -4.4, "r²SCAN-D4": 0.3, "LC-ωPBE-D3(BJ)": -10.3, "CCSD(T)": -6.3, "ωB97M-V in C-PCM": -4.8}}], "another_path": {"mechanism": "oxidation in several steps", "points": ["the reactants' complex", {"point": "saddle 3", "what": "Between the two ends of its descents, Si2–O3 forms, H15 moves from O3 to O7 and H19 moves from O7 to F5.", "unstable_mode_per_cm": "143i", "that_mode_mostly_changes": ["Si2–O3", "O3–H15", "O7–H19", "F5–H19"], "free_energy_at_25_C_kJ_per_mol": {"ωB97M-V": 89.2, "PBE0-D3(BJ)": 83.0, "r²SCAN-D4": 74.5, "LC-ωPBE-D3(BJ)": 93.2, "CCSD(T)": 98.9, "ωB97M-V in C-PCM": 82.5}, "energy_without_thermal_terms_by_ωB97M-V_kJ_per_mol": 30.2, "centre": "Si1", "centre's_charge": 0.35, "centre's_neighbours": [{"atoms": "Si1–Si2", "group": "SiH₃(O), which leaves", "length_ang": 2.35, "bond_order": 0.98, "charge": 0.46}, {"atoms": "Si1–H9", "group": "H", "length_ang": 1.492, "bond_order": 0.96, "charge": -0.14, "angle_from_the_leaving_atom": 109}, {"atoms": "Si1–H10", "group": "H", "length_ang": 1.486, "bond_order": 0.95, "charge": -0.14, "angle_from_the_leaving_atom": 118}, {"atoms": "Si1–H11", "group": "H", "length_ang": 1.492, "bond_order": 0.96, "charge": -0.14, "angle_from_the_leaving_atom": 109}], "other_changing_bonds": [{"atoms": "Si2–O3", "length_ang": 2.218, "bond_order": 0.2}, {"atoms": "O3–H15", "length_ang": 1.433, "bond_order": 0.25}, {"atoms": "F5–H19", "length_ang": 1.1, "bond_order": 0.45}, {"atoms": "O7–H15", "length_ang": 1.063, "bond_order": 0.6}, {"atoms": "O7–H19", "length_ang": 1.256, "bond_order": 0.38}]}, {"point": "intermediate 2", "what": "an intermediate with the bond whole", "molecules": "Si₂H₇O₂⁻ + HF + 3 H₂O", "free_energy_at_25_C_kJ_per_mol": {"ωB97M-V": 86.8, "PBE0-D3(BJ)": 82.1, "r²SCAN-D4": 74.0, "LC-ωPBE-D3(BJ)": 93.5, "CCSD(T)": 94.3, "ωB97M-V in C-PCM": 79.2}, "energy_without_thermal_terms_by_ωB97M-V_kJ_per_mol": 24.0, "centre": "Si1", "centre's_charge": 0.32, "centre's_neighbours": [{"atoms": "Si1–Si2", "group": "SiH₃(O), which leaves", "length_ang": 2.359, "bond_order": 0.95, "charge": 0.5}, {"atoms": "Si1–H9", "group": "H", "length_ang": 1.493, "bond_order": 0.96, "charge": -0.14, "angle_from_the_leaving_atom": 108}, {"atoms": "Si1–H10", "group": "H", "length_ang": 1.493, "bond_order": 0.96, "charge": -0.14, "angle_from_the_leaving_atom": 109}, {"atoms": "Si1–H11", "group": "H", "length_ang": 1.49, "bond_order": 0.95, "charge": -0.15, "angle_from_the_leaving_atom": 120}]}, {"point": "saddle 4", "what": "Between the two ends of its descents, Si1–O3 forms, Si1–Si2 breaks, O3–O4 breaks and H16 moves from F5 to O4.", "unstable_mode_per_cm": "568i", "that_mode_mostly_changes": ["O3–O4", "O4–H16", "F5–H16", "Si1–O3"], "free_energy_at_25_C_kJ_per_mol": {"ωB97M-V": 118.8, "PBE0-D3(BJ)": 105.4, "r²SCAN-D4": 73.6, "LC-ωPBE-D3(BJ)": 144.9, "CCSD(T)": 118.0, "ωB97M-V in C-PCM": 107.6}, "energy_without_thermal_terms_by_ωB97M-V_kJ_per_mol": 52.6, "centre": "Si1", "centre's_charge": 0.32, "centre's_neighbours": [{"atoms": "Si1–Si2", "group": "SiH₃(O), which leaves", "length_ang": 2.441, "bond_order": 0.75, "charge": 0.64}, {"atoms": "Si1–O3", "group": "O(O)(Si)", "length_ang": 2.585, "bond_order": 0.17, "charge": -0.58, "hydrogen_bonds_accepted": 1, "angle_from_the_leaving_atom": 42}, {"atoms": "Si1–H9", "group": "H", "length_ang": 1.494, "bond_order": 0.95, "charge": -0.14, "angle_from_the_leaving_atom": 104}, {"atoms": "Si1–H10", "group": "H", "length_ang": 1.489, "bond_order": 0.94, "charge": -0.15, "angle_from_the_leaving_atom": 127}, {"atoms": "Si1–H11", "group": "H", "length_ang": 1.494, "bond_order": 0.95, "charge": -0.15, "angle_from_the_leaving_atom": 105}], "other_changing_bonds": [{"atoms": "O3–O4", "length_ang": 1.63, "bond_order": 0.78}, {"atoms": "O4–H16", "length_ang": 1.273, "bond_order": 0.36}, {"atoms": "F5–H16", "length_ang": 1.088, "bond_order": 0.47}]}, "the products' complex"], "barrier_at_25_C_kJ_per_mol": {"ωB97M-V": 118.8, "PBE0-D3(BJ)": 105.4, "r²SCAN-D4": 74.5, "LC-ωPBE-D3(BJ)": 144.9, "CCSD(T)": 118.0, "ωB97M-V in C-PCM": 107.6}}, "net_reaction": {"about": "That bond's reaction with the neutral reagent, between separate molecules in the continuum with no explicit water, each at 1 mol/L but for water, which is pure. The path's own products may differ from these, as by taking up water. Against eight measured equilibria, ωB97M-V's net reactions are 28 kJ/mol (109%) too favourable for the four in which HF replaces a borate's OH, and 6 (47%) off on average for the rest.", "smiles": "OO + [SiH3][SiH3] >> O + [SiH3]O[SiH3]", "free_energy_at_25_C_kJ_per_mol": {"ωB97M-V": -502.7, "PBE0-D3(BJ)": -475.6, "r²SCAN-D4": -489.2, "LC-ωPBE-D3(BJ)": -490.9, "CCSD(T)": -512.1, "ωB97M-V in C-PCM": -504.9}, "energy_without_thermal_terms_by_ωB97M-V_kJ_per_mol": -517.6}, "other_saddles_or_held_points": {"about": "These are the structures' own B3LYP-D4 energies, with no thermal terms, above the reactants' complex. None is on the paths above.", "list": [{"between": ["the reactants' complex", "the products' complex"], "is_a_saddle": true, "energy_kJ_per_mol": 83.9, "changing_bonds_ang": ["Si–Si 2.44", "Si–O 2.61", "Si–O 1.83", "O–O 1.64", "O–H 1.39", "F–H 1.03"]}]}, "starts_in_the_search": 8135, "series": ["Si–SiH₃, with H or SiH₃ on the centre, in which what changes is the number of SiH₃ groups on the centre", "Si–SiH₃, with H or OH on the centre, in which what changes is the number of OH groups on the centre", "Si–SiH₃, with H or F on the centre, in which what changes is the number of F groups on the centre", "MH₃–M′H₃, in which what changes is the elements M and M′", "Si–SiH₃, with H or NH₂ on the centre, in which what changes is the number of NH₂ groups on the centre", "SiH₃–SiH₃ with each etchant"], "structures_ang": {"the separate cluster": ["Si 0.959 0.636 -0.232", "Si -0.959 -0.636 0.233", "H 0.786 1.385 -1.506", "H 1.211 1.614 0.860", "H 2.148 -0.247 -0.360", "H -1.225 -1.594 -0.873", "H -0.777 -1.407 1.492", "H -2.143 0.249 0.387"], "the reactants' complex": ["Si -1.180 -0.009 1.624", "Si 0.065 -1.902 2.249", "O 1.707 -0.020 0.218", "O 2.309 -0.950 -0.711", "F 1.009 1.883 -1.310", "O -0.694 0.559 -2.718", "O 0.097 -1.916 -1.922", "O -0.215 3.752 0.034", "H -1.572 -0.075 0.194", "H -2.431 0.073 2.430", "H -0.416 1.243 1.859", "H -0.727 -2.752 3.181", "H 0.408 -2.735 1.069", "H 1.316 -1.515 2.950", "H 1.454 0.758 -0.376", "H 1.513 -1.380 -1.133", "H -1.575 0.798 -2.394", "H -0.056 1.114 -2.179", "H -0.523 -2.251 -1.256", "H -0.282 -1.046 -2.215", "H -0.461 3.340 0.875", "H 0.254 3.031 -0.468"], "saddle 1": ["Si -1.500 -0.954 0.053", "Si -2.874 0.943 -0.025", "O 0.578 1.218 -0.815", "O 0.230 0.385 0.322", "F 3.329 -1.691 -0.848", "O 1.655 -0.566 -2.618", "O -0.204 2.089 2.357", "O 2.332 -0.720 1.048", "H -2.642 -1.976 -0.017", "H -0.785 -1.339 -1.193", "H -0.928 -1.368 1.366", "H -2.207 2.245 -0.287", "H -3.924 0.768 -1.071", "H -3.600 1.075 1.273", "H 0.935 0.567 -1.472", "H 1.428 -0.231 0.740", "H 0.956 -1.211 -2.804", "H 2.291 -1.047 -2.037", "H -0.806 1.614 2.948", "H -0.053 1.461 1.598", "H 2.878 -1.226 0.063", "H 2.912 -0.035 1.418"], "intermediate 1": ["Si -1.448 -0.572 -0.991", "Si 0.008 -2.423 -0.850", "O -0.455 0.135 0.606", "O -0.978 1.412 1.074", "F 2.734 2.269 -0.478", "O 2.086 0.433 0.895", "O 0.166 3.199 -0.676", "O -0.954 -1.469 2.732", "H -1.047 0.675 -1.707", "H -2.679 -0.494 -0.150", "H -2.153 -1.219 -2.220", "H 0.654 -2.625 -2.181", "H -0.800 -3.652 -0.593", "H 1.106 -2.413 0.158", "H 2.477 1.439 0.115", "H -0.577 2.060 0.437", "H 2.527 -0.393 0.643", "H 1.084 0.275 0.760", "H 1.112 2.936 -0.687", "H -0.172 2.937 -1.546", "H -1.908 -1.631 2.708", "H -0.782 -0.880 1.951"], "saddle 2": ["Si -2.359 -0.052 -0.602", "Si -1.512 2.234 -0.724", "O 0.072 -1.666 -0.833", "O -0.563 -0.167 -0.746", "F 2.272 -1.220 -1.570", "O 3.454 0.241 0.376", "O 0.937 0.517 1.540", "O 0.344 -2.136 1.822", "H -2.473 -0.837 0.667", "H -3.745 0.633 -0.508", "H -2.662 -0.886 -1.807", "H -2.209 2.815 -1.911", "H -2.075 2.926 0.475", "H -0.087 2.655 -0.825", "H 1.259 -1.425 -1.227", "H 0.394 0.408 0.727", "H 3.097 -0.270 -0.387", "H 3.799 1.060 -0.010", "H 0.583 -1.182 1.935", "H 1.863 0.498 1.203", "H -0.512 -2.236 2.268", "H 0.122 -1.908 0.135"], "the products' complex": ["Si -1.331 -3.051 -0.912", "Si -1.435 0.008 -0.256", "O 1.634 2.563 1.674", "O -0.698 -1.665 -0.327", "F -2.178 1.665 -0.163", "O -0.742 3.764 0.787", "O 1.890 -1.554 0.343", "O 2.378 1.007 -0.455", "H -1.744 -2.918 -2.338", "H -2.531 -3.483 -0.143", "H -0.306 -4.124 -0.822", "H -2.811 -0.540 -0.431", "H -0.863 0.224 1.097", "H -0.669 0.453 -1.452", "H 1.411 1.949 2.389", "H 0.932 -1.656 0.088", "H -1.267 3.012 0.437", "H 0.089 3.350 1.113", "H 1.737 1.163 -1.166", "H 2.365 -2.210 -0.190", "H 2.232 0.062 -0.191", "H 1.908 1.982 0.919"], "saddle 3": ["Si -1.425 -2.266 0.062", "Si 0.594 -1.552 -0.904", "O -0.230 0.474 -0.532", "O 0.623 1.516 -1.083", "F 1.272 1.830 2.844", "O 2.783 1.587 0.628", "O -0.743 1.200 1.801", "O -2.351 0.645 -2.162", "H -1.122 -3.202 1.184", "H -2.338 -1.221 0.596", "H -2.193 -3.051 -0.948", "H 0.605 -1.054 -2.304", "H 1.693 -1.070 -0.027", "H 1.121 -2.971 -1.163", "H -0.540 0.898 0.802", "H 3.156 0.692 0.630", "H 1.410 1.511 -0.479", "H 2.319 1.666 1.494", "H 0.320 1.554 2.368", "H -1.350 1.955 1.748", "H -1.563 0.581 -1.554", "H -2.040 0.277 -3.002"], "intermediate 2": ["Si -1.228 -2.362 -0.056", "Si 0.685 -1.397 -1.044", "O -0.148 0.376 -0.571", "O 0.636 1.509 -1.046", "F 1.021 1.887 2.970", "O 2.665 1.711 0.797", "O -0.872 1.025 1.811", "O -2.418 0.722 -2.012", "H -1.902 -3.221 -1.075", "H -0.791 -3.284 1.035", "H -2.280 -1.482 0.525", "H 0.663 -0.926 -2.460", "H 1.857 -0.982 -0.218", "H 1.234 -2.818 -1.370", "H -0.596 0.760 0.860", "H 1.375 1.564 -0.385", "H 3.076 0.833 0.820", "H 2.172 1.778 1.644", "H 0.170 1.523 2.469", "H -1.566 1.696 1.716", "H -1.584 0.588 -1.489", "H -2.170 0.501 -2.922"], "saddle 4": ["Si -2.272 0.933 1.464", "Si -0.338 -0.215 2.414", "O 0.193 0.477 0.832", "O 1.759 0.269 0.430", "F 2.003 1.796 -1.354", "O 0.332 0.956 -3.309", "O -0.763 -0.832 -1.467", "O 1.533 -2.146 -0.778", "H -2.660 1.920 2.517", "H -2.329 1.659 0.165", "H -3.360 -0.091 1.426", "H -1.303 -0.542 3.581", "H 0.703 0.473 3.239", "H 0.035 -1.631 2.104", "H 1.734 -0.651 0.039", "H 1.890 1.090 -0.534", "H 0.861 0.520 -3.994", "H 0.989 1.297 -2.660", "H -0.547 -0.324 -0.653", "H -0.447 -0.247 -2.194", "H 1.337 -2.852 -0.144", "H 0.651 -1.858 -1.124"]}, "run_times": ["search by a learned potential (OrbMol-v2) plus a model of solvation, 2 runs (14 to 22 atoms): 355 to 1,252 s each on 16 vCPUs (AMD EPYC, Intel Xeon).", "convergence of saddles, with the descents to their ends, by B3LYP-D4 in C-PCM water, in PySCF, 5 runs (22 atoms): 320 to 513 s each on 8 vCPUs (AMD EPYC, Intel Xeon).", "relaxation of the lowest candidates by B3LYP-D4 in C-PCM water, in PySCF, 4 runs (22 atoms): 227 to 302 s each on 8 vCPUs (AMD EPYC, Intel Xeon).", "vibrations by B3LYP-D4 in C-PCM water, in PySCF, 8 runs (22 atoms): 312 to 495 s each on 16 vCPUs (AMD EPYC, Intel Xeon).", "def2-TZVPD single points in PySCF, in four functionals in SMD water, and in ωB97M-V also in C-PCM and a vacuum, 14 runs (3 to 22 atoms): 18 to 629 s each on 4 vCPUs (AMD EPYC, Intel Xeon).", "search by a learned potential (OrbMol-v2) plus a model of solvation, 4 runs (3 to 9 atoms): 10 to 188 s each on 4 vCPUs (AMD EPYC, Intel Xeon).", "relaxation of the lowest candidates by B3LYP-D4 in C-PCM water, in PySCF, 5 runs (3 to 14 atoms): 16 to 152 s each on 4 vCPUs (AMD EPYC).", "vibrations by B3LYP-D4 in C-PCM water, in PySCF, 5 runs (3 to 14 atoms): 7 to 247 s each on 4 vCPUs (AMD EPYC)."]}